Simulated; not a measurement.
{"formula": "RbUH2Br8", "space_group": "P-1", "property": "orbital make-up of the electronic states", "method": {"name": "r²SCAN+rVV10, with Löwdin's projections of the states", "program": "our DFT code", "known_error": "In our tests on 61 crystals, our DFT code and VASP agreed within 0.05 eV on a centre and 1 point on a share nine times in ten, but another choice of orbitals often changes a share by 10 to 60% of itself, and typically moves a centre by 0.1 eV, or by 0.3 for an early metal's d and 0.7 for a metal's p."}, "notes": ["Our DFT code projects the states on free atoms' orbitals, made orthogonal by Löwdin's method, and our own script averages over energy, so counts and shares are approximate.", "A shell's centre is the mean energy of the middle 80% of its filled states, over all its element's atoms, and its marks are the means around their 10% and 90% points. Its count includes its share of the bonds, so a formally empty shell has one too.", "Energies are from the valence-band top, and states are counted down to −12 eV, or −17 for Rb 4p, U 6d and Br 4p. A shell may have gaps between its marks, so its centre is a mean and needn't be a level. Weight in a distant band can pull a mark far out, and the centre too.", "In reality the 5f states of U are much changed by spin–orbit coupling and by correlation, which are left out, so their figures are only a rough guide.", "The shares of the highest filled and the lowest empty state are means over any states that are degenerate with them. Those within 0.3 eV can differ, since a flatter band nearby can outweigh that state.", "The rest of the states lies in shells that aren't named, such as most elements' outer s, or in no orbital, as between the atoms. Most metals' empty p shells aren't projected on, so their neighbours' counts and shares take in part of that weight.", "The d shell of U is wide enough to take in part of the neighbours' states, so its weight in the filled states can be too high.", "These states are calculated without spin–orbit coupling, which would split Br 4p and Rb 4p.", "The remaining notes are on the crystal's structure and ground state.", "A partly filled 5f shell has several states in r²SCAN, and a calculation can end in one that is up to 0.1 eV per atom above the lowest, with another gap and another ranking of the magnetic orders.", "The ground state's moments on uranium are the spins alone, without the orbital moments that spin–orbit coupling brings. The real moments on uranium, and their order, may be quite different, or they may vanish.", "r²SCAN puts the filled 5f levels of uranium too high and the empty ones too low, so the real gap may be much wider than r²SCAN's, as it was by 1.5 to 2 eV in our tests of three dioxides.", "With spin–orbit coupling a gap in r²SCAN+rVV10 is usually too narrow, so it needn't be nearer the real one than the gap without.", "r²SCAN+rVV10 can choose the wrong magnetic order, or give one to a crystal that really has none."], "caution": "The crystal's structure or ground state is in some doubt; see the notes after the results.", "structure": {"cell": {"a": 6.761, "b": 6.618, "c": 9.464, "alpha": 80.44, "beta": 75.22, "gamma": 78.32}, "sites": [["Rb", "1a", 0, 0, 0], ["U", "1b", 0, 0, 0.5], ["H", "2i", 0.2897, 0.5538, 0.7293], ["Br", "2i", 0.2571, 0.09, 0.6459], ["Br", "2i", 0.2444, 0.6321, 0.4646], ["Br", "2i", 0.2254, 0.1655, 0.2437], ["Br", "2i", 0.2967, 0.4973, 0.8818]], "relaxed_in": "r²SCAN+rVV10", "starting_structure": "a calculated one from the Alexandria database"}, "values": {"filled_shells": {"Rb 4p": {"electrons_per_atom": 6.0, "centre_eV": -9.77, "lower_mark_eV": -9.8, "upper_mark_eV": -9.7}, "U 6d": {"electrons_per_atom": 2.5, "centre_eV": null, "lower_mark_eV": null, "upper_mark_eV": -1.8}, "U 5f": {"electrons_per_atom": 2.8, "centre_eV": -0.88, "lower_mark_eV": -1.8, "upper_mark_eV": 0.0}, "H 1s": {"electrons_per_atom": 0.5, "centre_eV": -5.21, "lower_mark_eV": -5.3, "upper_mark_eV": -5.0}, "Br 4p": {"electrons_per_atom": 5.2, "centre_eV": -1.75, "lower_mark_eV": -3.5, "upper_mark_eV": -0.8}}, "shares_within_0.3_eV_of_the_valence_band_top_percent": {"U 5f": 99}, "shares_within_0.3_eV_of_the_conduction_band_bottom_percent": {"U 5f": 74, "Br 4p": 24, "the rest": 2}, "shares_of_the_highest_filled_state_percent": {"U 5f": 99}, "shares_of_the_lowest_empty_state_percent": {"U 5f": 77, "Br 4p": 20, "the rest": 3}, "other_spins_edge_below_the_valence_band_top_eV": 0.42, "other_spins_edge_above_the_conduction_band_bottom_eV": 0.39, "top_and_bottom_have_opposite_spins": false}, "ground_state": {"method": "r²SCAN+rVV10", "program": "our DFT code", "energy_above_hull_meV_per_atom": 22, "magnetic_order": "ferromagnetic", "kind_of_order_is_decided_in_this_method": false}, "notes_on_the_results": {"notes": ["Part of U 6d lies far down, among the s bands, which pull its lower mark down to −14.0 eV, and can pull its centre too, which comes out at −4.33 eV, so neither is given as a value.", "The highest energy at which Rb 4p holds most of the states is −9.68 eV, and the next band begins 4.35 eV above that.", "The remaining notes are on the crystal's structure and ground state.", "The crystal's relaxation moved far from the starting structure.", "The magnetic order is undecided, since the lowest states are too close to rank with confidence."]}, "run_times": {"this_property": ["Our DFT code, r²SCAN+rVV10 single point with density of states (12 atoms, 48 k-points, 486-point k-mesh for the density of states, spin-polarised): 1.9 min on 16 vCPUs (Intel Xeon)."]}}